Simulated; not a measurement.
{"formula": "MgGeF6", "space_group": "Fm-3m", "property": "phonon spectrum", "method": {"name": "harmonic phonons by finite displacements in r²SCAN", "program": "Our DFT code for the forces and phonopy 4.13 for the interpolation, with our own scripts for the force constants and sums", "known_error": "In our tests of r²SCAN, 11 of 136 crystals with a measured structure had an imaginary mode, and in 7 crystals whose lowest mode was at 20i to 73i cm⁻¹, VASP's lay within 9 cm⁻¹ of it."}, "notes": ["The force constants are from frozen waves at 8 distinct wavevectors, on a superlattice that is at least 21 Å across.", "The LO–TO splitting is from Born charges and ε∞ found by perturbation theory in our DFT code with r²SCAN.", "The optical frequencies at Γ are without the shift of the longitudinal modes.", "The zone's boundary is listed only where a wave doubles the cell.", "The dispersion's lines are in the reciprocal axes of the conventional cell, and run from Γ up to the wave that doubles the primitive cell. A point with * is interpolated, which is least sure for the lowest branches, and can make a real mode imaginary. At ζ = 0 the longitudinal modes have their shift for that direction.", "A negative frequency is an imaginary one.", "The remaining notes are on the crystal's structure and ground state.", "The gap of a halide in r²SCAN is typically 25 to 35% too narrow, by our tests."], "caution": "Some of these results are doubtful; see the notes after them.", "structure": {"cell": {"a": 7.533}, "sites": [["Mg", "4a", 0, 0, 0], ["Ge", "4b", 0.5, 0.5, 0.5], ["F", "24e", 0.262, 0, 0]], "relaxed_in": "r²SCAN", "starting_structure": "a calculated one from the Open Quantum Materials Database"}, "values": {"has_imaginary_modes": true, "most_imaginary_frequency_cm-1": -60, "most_imaginary_at": "Γ", "highest_frequency_cm-1": 729, "optical_frequencies_at_gamma_cm-1": [-60, -60, -60, 199, 199, 199, 265, 265, 265, 319, 319, 319, 397, 397, 397, 505, 505, 639, 639, 639, 705], "highest_longitudinal_frequency_at_gamma_cm-1": 729, "frequencies_at_zone_boundary_cm-1": {"X": [-60, 81, 81, 132, 140, 140, 203, 212, 212, 258, 258, 260, 282, 282, 322, 413, 413, 444, 505, 613, 639, 639, 643, 688], "L": [77, 87, 87, 112, 112, 169, 176, 221, 221, 296, 296, 296, 325, 325, 326, 326, 364, 377, 542, 542, 615, 615, 715, 721]}, "dispersion_cm-1": {"(ζ, 0, 0)": {"ζ = 0": [-60, -60, -60, 0, 0, 0, 199, 199, 199, 265, 265, 319, 319, 319, 355, 397, 397, 401, 505, 505, 639, 639, 705, 729], "ζ = 1/4*": [-60, -28, -28, 32, 32, 86, 200, 201, 201, 265, 265, 315, 315, 320, 361, 376, 400, 400, 505, 519, 638, 638, 706, 721], "ζ = 1/2": [-60, 58, 58, 82, 82, 145, 201, 205, 205, 262, 262, 303, 303, 316, 321, 388, 405, 405, 505, 550, 639, 639, 698, 704], "ζ = 3/4*": [-60, 75, 75, 124, 124, 152, 203, 210, 210, 258, 258, 270, 289, 289, 322, 411, 411, 423, 505, 587, 639, 639, 667, 695], "ζ = 1": [-60, 81, 81, 132, 140, 140, 203, 212, 212, 258, 258, 260, 282, 282, 322, 413, 413, 444, 505, 613, 639, 639, 643, 688]}, "(ζ, ζ, 0)": {"ζ = 0": [-60, -60, -60, 0, 0, 0, 199, 199, 199, 265, 265, 319, 319, 319, 355, 397, 397, 401, 505, 505, 639, 639, 705, 729], "ζ = 1/4*": [-36, -17, 36, 45, 77, 99, 195, 202, 208, 265, 280, 310, 315, 316, 360, 372, 382, 403, 512, 522, 629, 639, 707, 724], "ζ = 1/2": [73, 83, 87, 89, 115, 154, 191, 206, 220, 260, 296, 302, 305, 316, 331, 336, 379, 418, 533, 542, 615, 639, 705, 708], "ζ = 3/4*": [36, 105, 118, 119, 127, 128, 204, 207, 214, 258, 270, 284, 288, 291, 312, 388, 401, 436, 522, 571, 629, 641, 677, 696], "ζ = 1": [-60, 81, 81, 132, 140, 140, 203, 212, 212, 258, 258, 260, 282, 282, 322, 413, 413, 444, 505, 613, 639, 639, 643, 688]}, "(ζ, ζ, ζ)": {"ζ = 0": [-60, -60, -60, 0, 0, 0, 199, 199, 199, 265, 265, 319, 319, 319, 355, 397, 397, 401, 505, 505, 639, 639, 705, 729], "ζ = 1/8*": [-49, -46, -46, 44, 44, 59, 197, 202, 202, 268, 268, 317, 317, 317, 356, 391, 391, 398, 510, 510, 636, 636, 706, 729], "ζ = 1/4": [24, 41, 41, 81, 81, 112, 190, 208, 208, 280, 280, 310, 310, 311, 359, 375, 375, 390, 522, 522, 629, 629, 709, 726], "ζ = 3/8*": [65, 76, 76, 105, 105, 152, 181, 217, 217, 298, 298, 302, 304, 304, 351, 351, 362, 381, 536, 536, 619, 619, 712, 723], "ζ = 1/2": [77, 87, 87, 112, 112, 169, 176, 221, 221, 296, 296, 296, 325, 325, 326, 326, 364, 377, 542, 542, 615, 615, 715, 721]}}, "density_of_states": {"bin_width_cm-1": 40, "percent_of_modes": [1, 5, 12, 6, 4, 9, 6, 16, 4, 6, 5, 0, 2, 5, 1, 8, 1, 7, 0], "percent_imaginary": 1.6}, "mean_frequency_cm-1": null, "zero_point_energy_meV_per_atom": null, "vibrational_entropy_J_per_K_mol_atoms": null, "isochoric_heat_capacity_J_per_K_mol_atoms": null}, "ground_state": {"method": "r²SCAN", "program": "our DFT code", "energy_above_hull_meV_per_atom": 14, "magnetic_order": "none"}, "notes_on_the_results": {"notes": ["There are imaginary modes at 3 of the 8 wavevectors that were calculated. The lowest calculated mode is 60i cm⁻¹ at Γ. It has 100% of its kinetic energy on F. F moves furthest. So the crystal would distort at 0 K, unless zero-point motion prevents it. Heat can make such a structure stable, which harmonic phonons can't show.", "The sums over the modes don't count as values, since they need every mode to be real. With every imaginary mode, which is 1.6% of all, taken as a real one of the same size, the sums over the zone give a mean frequency of 328 cm⁻¹, a zero-point energy of 61.0 meV per atom, and at 298 K an entropy of 22.4 and a heat capacity of 19.7 J/(K·mol of atoms). The lowest gap in the spectrum runs from 169 to 176 cm⁻¹.", "The remaining notes are on the crystal's structure and ground state.", "The crystal lies 14 meV per atom above another structure of this formula, one built by analogy with a form of MgSnF₆, in space group R-3."]}, "run_times": {"this_property": ["Our DFT code, r²SCAN single point, 5 runs (8 atoms, 256 k-points): 5 to 28 s each on 4 vCPUs (Intel Xeon), summing to 80 s.", "Our DFT code, r²SCAN single point, 27 runs: from 9 s (16 atoms, 128 k-points) to 35 s (32 atoms, 64 k-points) on 16 vCPUs, summing to 8.6 min.", "Our DFT code, r²SCAN DFPT permittivity and Born charges with their ground state (8 atoms, 5×5×5 k-mesh, further k-points of its own for the field's response): 8 s on 4 vCPUs (Intel Xeon).", "phonopy, phonon spectrum and thermal properties from given force constants (8 atoms): 3 s on 4 vCPUs (AMD EPYC).", "phonopy, phonon density of states from given force constants (8 atoms): 4 s on 4 vCPUs (AMD EPYC).", "phonopy, phonon dispersion from given force constants (8 atoms): 2 s on 4 vCPUs (AMD EPYC).", "Together these used 2.4 vCPU-hours."]}}